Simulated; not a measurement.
{"film": "amorphous CaMgSi₂O₆", "guest": "Mo", "charge": "0", "method": "Plane-wave PAW DFT in our DFT code, at Γ, in fixed periodic cells with one added atom of the guest. Many starts were proposed by a learned potential, and r²SCAN found every structure here, with a cutoff of 330 eV, coarse grids and a held total spin. Energies are single points at those structures, with a free spin and the program's search for lower electronic states, in r²SCAN, r²SCAN+rVV10 and PBEsol at 570 eV, and in HSE06 and DD-PBE0 at 510 eV. (The cutoffs are smooth, and the program's warnings quote their upper ends, 10% higher.) Another method may prefer another site, spin or path than r²SCAN's. DD-PBE0 is PBE0 with 1/ε∞ of exact exchange, here 0.38. A full shell with a wide gap was tested for a magnetic state only in r²SCAN. There is no spin–orbit coupling, and no thermal or zero-point term. A cell's highest filled and lowest empty Kohn–Sham levels are given where they lie at the guest, shifted for its images, which can put them outside the gap.", "cells": "The film is modelled by 6 periodic cells, with no surface, which were chosen from 8 for a low energy, a wide gap and few dangling bonds. First the learned potential PET-MAD-S 1.6 quenched them from the melt at a median rate of about 70 K/ps, with springs to keep hot anions from pairing. r²SCAN, in an earlier build of our DFT code, then aged each by keeping whichever of over 100 local disturbances lowered it, and r²SCAN+rVV10 relaxed it to zero stress. This record uses 2 of them.", "check_against_measurements": "This film and charge haven't been checked. In the method's main check, which it missed, singly charged ions' barriers in SiO₂ and As₂Se₃ were about a quarter too low. Six looser comparisons were from 56% too low to 31% too high, and four disputed or doubtful measurements were missed by factors of 2 to 9.", "known_errors": "Cells' barriers scatter by a median 21% of their mean. A missed chain leaves a barrier too high, and a missed site too low. Searched twice as hard from another seed, 11 barriers under 2.8 eV moved by a mean of 7% (37% at worst). Higher ones are usually too high: 11 moved by a mean of 12% (39% at worst), mostly downwards. The RPA, at r²SCAN's structures, differed from 113 full shells' barriers by a mean of 4%, and VASP's r²SCAN from 14 barriers by 1%. In cells four times as large, 9 barriers at charge +1 moved by a mean of 1.4%, and 3 other saddles weren't found again. Real films have rarer and deeper traps, and other defects, than a few small cells do.", "film_alone": {"atoms_in_a_cell": {"Ca": 11, "Mg": 11, "O": 66, "Si": 22}, "density_g_per_cm3": 2.88, "r²SCAN_permittivity_at_Γ_as_a_median_of_three_cells": {"static": 7.91, "optical": 2.63}, "gap_at_Γ_eV": {"r²SCAN": 4.8, "r²SCAN+rVV10": 4.7, "PBEsol": 4.13, "HSE06": 5.9, "DD-PBE0": 7.95}}, "definitions": "A cell's barrier is the highest top on the lowest chain of hops found that takes the guest from its lowest site to a site at least 10 Å away, and counts from the lowest site. The search, in r²SCAN, pulled the guest from the low sites in many directions, ran elastic bands between some of them, converged the saddles that mattered, and relaxed to both sides of each. The other methods were run only at the first site and r²SCAN's one or two highest tops, so they can miss their own highest. It's that atom's own barrier, with no field and no other defect. The charge is the whole cell's, and the barrier has no correction for its images. The film's strain energy is that of its atoms as they stand, with the guest taken away, over the untouched film. Its lasting change compares the last site with the first, each emptied and relaxed. Two of the film's atoms count as bonded up to 0.33 Å over their covalent radii's sum, unless both are Si, Ge, B or P and they share two or more N, O or C neighbours. A bond is listed as broken or made only if their distance also changes by over 0.5 Å, and a metal's contacts with metals, Si or Ge aren't listed.", "this_charge's_mean_energy_over_the_stablest_at_mid-gap_eV": {"r²SCAN": 2.27, "HSE06": 3.16}, "mean_barrier_eV": {"r²SCAN": 3.76, "r²SCAN+rVV10": 3.73, "PBEsol": 3.33, "HSE06": 3.82, "DD-PBE0": 4.09}, "methods_spread_percent_of_r²SCAN's": 20, "methods_agree_on_the_cells'_order": true, "rates": {"about": "log₁₀ of the rate a second of such a move, from each method's mean barrier, with an assumed prefactor of 10¹³ a second, no field, and the film and the charge unchanged. An error of 0.2 eV is 1.5 powers of ten at 400 °C.", "100 °C": {"r²SCAN": -37.8, "r²SCAN+rVV10": -37.4, "PBEsol": -32.0, "HSE06": -38.6, "DD-PBE0": -42.2, "r²SCAN's_slowest_and_fastest_cells": [-44.3, -31.4]}, "400 °C": {"r²SCAN": -15.2, "r²SCAN+rVV10": -14.9, "PBEsol": -11.9, "HSE06": -15.6, "DD-PBE0": -17.6, "r²SCAN's_slowest_and_fastest_cells": [-18.7, -11.6]}}, "by_cell": {"cell 1": {"search": "6 paths that a learned potential proposed, 866 pulls (275 of them drawing together atoms of the film that had lost a bond) and 19 bands met 499 sites and 70 converged saddles, in 42,576 force calls, of which the last 14,828 gained little or nothing.", "barrier_eV": {"r²SCAN": 4.24, "r²SCAN+rVV10": 4.2, "PBEsol": 3.67, "HSE06": 4.24, "DD-PBE0": 4.59}, "r²SCAN": {"lowest_site": {"film's_bonds_changed": {"broken": {"Ca–O": 20, "Mg–O": 13, "Si–O": 4}, "made": {"Ca–O": 19, "Mg–O": 12, "Si–O": 3}}, "neighbours_Å": "O 1.95, O 2.21, O 2.28, O 2.40, Si 2.45, O 2.67, Mg 3.01", "guest's_Bader_charge_e": 0.88, "cell's_moment_μB": 2.0, "guest's_Hirshfeld_moment_μB": 1.53, "highest_filled_level": {"over_the_film's_valence_edge_eV": 3.32, "share_on_the_guest": 0.68}, "lowest_empty_level": {"over_the_film's_valence_edge_eV": 4.93, "share_on_the_guest": 0.38}, "film's_strain_energy_eV": 5.35, "atoms_within_3.6_Å_of_the_guest_xyz": "O -0.60 -1.60 -0.94; O 1.93 -0.29 -1.04; O 1.39 1.75 0.46; O -2.13 -0.08 1.10; Si -1.96 1.04 -1.04; O 1.55 -1.89 1.09; Si 2.55 1.09 -0.49; Mg -2.37 -1.75 -0.11; Ca 0.51 -0.41 -2.91; Mg 0.62 -1.08 2.74; Si -1.78 0.28 2.64; O -0.68 1.43 2.90; O -3.11 -0.14 -1.28; Mg 1.49 2.03 2.48; Ca 0.90 -3.23 -1.16; O -1.77 1.68 -2.61"}, "highest_top": {"distance_from_the_lowest_site_Å": 9.7, "film's_bonds_changed_since_then": {"broken": {"Ca–O": 3, "Mg–O": 6}, "made": {"Ca–O": 4, "Mg–O": 6, "Si–O": 3}}, "neighbours_Å": "O 2.06, O 2.11, O 2.18, Si 2.30, O 2.38, O 2.60, Si 2.65", "guest's_Bader_charge_e": 0.72, "cell's_moment_μB": 2.0, "guest's_Hirshfeld_moment_μB": 1.49, "highest_filled_level": {"over_the_film's_valence_edge_eV": 3.44, "share_on_the_guest": 0.61}, "film's_strain_energy_eV": 7.37, "atoms_within_3.6_Å_of_the_guest_xyz": "O -0.91 -1.68 0.76; O 1.22 1.28 1.14; O -1.17 1.70 0.70; Si -1.90 -1.17 -0.57; O 1.97 -0.63 -1.19; O 0.18 1.41 -2.18; Si -0.77 -0.02 -2.54; Mg 0.33 0.16 2.81; Si 0.29 2.75 1.18; O -2.36 -0.08 -1.99; Ca 2.95 -0.51 0.84; Ca 2.35 1.70 -1.39; Si 1.56 -1.74 -2.28; O 0.45 3.25 -0.48; O 0.21 -1.29 -3.08; Mg -2.97 1.60 -0.48; Si -0.45 2.91 -1.81; O 1.72 -1.43 2.65; O -3.41 -0.82 0.12; O -2.03 -2.62 -1.35"}, "hops": [{"top_eV": 2.93, "top_is": "the highest point of a pull or a band, as no saddle converged", "neighbours_at_the_top_Å": "O 1.94, O 2.14, Si 2.40, O 2.52, Ca 2.88", "next_site_eV": 2.3, "neighbours_there_Å": "O 2.08, O 2.20, O 2.27, O 2.32, Si 2.33, Ca 2.90, Ca 2.90", "guest_moves_Å": 2.2, "film's_largest_move_Å": 1.0}, {"top_eV": 3.87, "top_is": "the highest point of a pull or a band, as no saddle converged", "neighbours_at_the_top_Å": "O 2.00, O 2.13, O 2.33, Ca 2.81, Ca 2.86, Ca 3.10", "next_site_eV": 2.44, "neighbours_there_Å": "O 2.13, O 2.21, O 2.22, O 2.30, Si 2.50, Ca 2.84", "guest_moves_Å": 5.0, "film's_largest_move_Å": 1.9, "lesser_sites_passed": 6}, {"top_eV": 4.17, "neighbours_at_the_top_Å": "O 2.26, O 2.28, O 2.28, Si 2.34, O 2.43, O 2.56, Ca 2.71", "next_site_eV": 2.5, "neighbours_there_Å": "O 2.06, O 2.07, O 2.13, O 2.32, Si 2.37, Si 2.40", "guest_moves_Å": 2.7, "film's_largest_move_Å": 1.8, "lesser_sites_passed": 4}, {"top_eV": 3.59, "top_is": "the highest point of a pull or a band, as no saddle converged", "neighbours_at_the_top_Å": "O 2.06, O 2.25, O 2.28, Si 2.36, O 2.38", "next_site_eV": 2.34, "neighbours_there_Å": "O 2.20, O 2.22, O 2.24, O 2.38, Si 2.45, O 2.53", "guest_moves_Å": 2.6, "film's_largest_move_Å": 1.4, "lesser_sites_passed": 2}, {"top_eV": 4.23, "neighbours_at_the_top_Å": "O 2.11, O 2.19, O 2.21, Si 2.34, O 2.57, O 2.69", "next_site_eV": 3.57, "neighbours_there_Å": "O 2.02, O 2.03, O 2.11, Si 2.30, Mg 2.69", "guest_moves_Å": 3.3, "film's_largest_move_Å": 2.0, "lesser_sites_passed": 4}, {"top_eV": 4.24, "neighbours_at_the_top_Å": "O 2.06, O 2.11, O 2.18, Si 2.30, O 2.38, O 2.60, Si 2.65", "next_site_eV": 2.67, "neighbours_there_Å": "O 2.03, O 2.13, O 2.15, Si 2.37, O 2.46, O 2.49", "guest_moves_Å": 1.2, "film's_largest_move_Å": 1.3, "lesser_sites_passed": 1}], "film's_bonds_changed_at_the_end": {"broken": {"Ca–O": 7, "Mg–O": 6, "Si–O": 1}, "made": {"Ca–O": 7, "Mg–O": 5, "Si–O": 3}}, "lasting_change_in_the_film_eV": 0.03}}, "cell 2": {"search": "11 paths that a learned potential proposed, 701 pulls (132 of them drawing together atoms of the film that had lost a bond) and 14 bands met 292 sites and 72 converged saddles, in 25,871 force calls, of which the last 7,328 gained little or nothing.", "barrier_eV": {"r²SCAN": 3.29, "r²SCAN+rVV10": 3.26, "PBEsol": 3.0, "HSE06": 3.39, "DD-PBE0": 3.59}, "r²SCAN": {"lowest_site": {"film's_bonds_changed": {"broken": {"Si–O": 2}, "made": {"Ca–O": 1, "Mg–O": 1}}, "neighbours_Å": "O 2.06, O 2.31, O 2.35, Si 2.53, O 2.63", "guest's_Bader_charge_e": 1.08, "cell's_moment_μB": 4.0, "guest's_Hirshfeld_moment_μB": 3.22, "highest_filled_level": {"over_the_film's_valence_edge_eV": 3.07, "share_on_the_guest": 0.64}, "lowest_empty_level": {"over_the_film's_valence_edge_eV": 4.61, "share_on_the_guest": 0.54}, "film's_strain_energy_eV": 5.21, "atoms_within_3.6_Å_of_the_guest_xyz": "O -1.37 0.70 1.38; O 1.70 -0.89 -1.28; O -0.65 2.09 -0.85; Si 1.30 -1.00 1.93; O -0.65 -2.55 -0.12; Si -0.58 2.07 1.81; Si 2.06 0.48 -2.07; O 2.40 1.60 -0.85; O 0.70 0.91 -2.82; O 0.76 2.70 1.25; Mg 1.51 -2.66 -0.44; Mg 0.96 3.13 -0.72; O 2.61 -0.04 2.21; O 1.86 -2.48 1.47; Si -2.05 2.44 -1.49; Ca -0.91 -0.53 -3.36; Mg -1.11 -2.85 1.82"}, "highest_top": {"distance_from_the_lowest_site_Å": 8.5, "film's_bonds_changed_since_then": {"broken": {"Ca–O": 5, "Mg–O": 1}, "made": {"Ca–O": 3, "Mg–O": 2, "Si–O": 2}}, "neighbours_Å": "O 2.22, O 2.28, O 2.77, Si 2.83, Mg 3.28", "guest's_Bader_charge_e": 0.35, "cell's_moment_μB": 4.0, "guest's_Hirshfeld_moment_μB": 3.35, "highest_filled_level": {"over_the_film's_valence_edge_eV": 3.33, "share_on_the_guest": 0.49}, "lowest_empty_level": {"over_the_film's_valence_edge_eV": 4.3, "share_on_the_guest": 0.55}, "film's_strain_energy_eV": 1.67, "atoms_within_3.6_Å_of_the_guest_xyz": "O 0.11 -0.51 2.15; O 0.27 0.25 -2.25; Si -0.52 1.73 -2.08; O -1.94 1.35 -1.44; O 0.28 -2.71 0.72; O 2.08 -1.31 -1.38; Si 0.94 -2.54 -0.83; Si 0.96 -1.94 2.02; O 0.58 2.73 -1.44; O -2.12 0.81 2.21; Si 1.85 -0.22 -2.62; Mg 2.34 2.24 -0.53; Si -0.97 0.31 3.15; Ca -2.30 2.44 0.63; O -0.26 -2.85 -1.87; O 2.51 -1.77 1.64; Ca -1.97 -2.86 -0.21"}, "hops": [{"top_eV": 2.39, "neighbours_at_the_top_Å": "O 2.15, O 2.16, O 2.34, Si 2.40, O 2.46, Mg 3.25, Mg 3.47", "next_site_eV": 1.71, "neighbours_there_Å": "O 2.07, O 2.16, O 2.18, Si 2.35, Si 2.98", "guest_moves_Å": 2.9, "film's_largest_move_Å": 1.1, "lesser_sites_passed": 2}, {"top_eV": 2.87, "neighbours_at_the_top_Å": "O 2.05, O 2.12, O 2.22, Si 2.31, O 2.39", "next_site_eV": 2.37, "neighbours_there_Å": "O 1.96, O 2.22, Si 2.33, O 2.41, O 2.48, O 2.72", "guest_moves_Å": 0.7, "film's_largest_move_Å": 1.7}, {"top_eV": 3.26, "neighbours_at_the_top_Å": "O 1.99, O 2.25, Si 2.36, O 2.48, O 2.69", "next_site_eV": 1.83, "neighbours_there_Å": "O 2.13, O 2.14, O 2.36, Si 2.60, Si 3.09, Ca 3.35", "guest_moves_Å": 2.4, "film's_largest_move_Å": 1.8, "lesser_sites_passed": 2}, {"top_eV": 3.16, "neighbours_at_the_top_Å": "O 2.03, O 2.16, O 2.26, Ca 2.99", "next_site_eV": 2.54, "neighbours_there_Å": "O 2.05, O 2.17, O 2.29, O 2.69, Ca 2.92", "guest_moves_Å": 2.3, "film's_largest_move_Å": 0.8, "lesser_sites_passed": 3}, {"top_eV": 3.29, "neighbours_at_the_top_Å": "O 2.22, O 2.28, O 2.77, Si 2.83, Mg 3.28", "next_site_eV": 2.48, "neighbours_there_Å": "O 2.21, O 2.29, O 2.40, O 2.47, Si 2.50", "guest_moves_Å": 3.1, "film's_largest_move_Å": 1.7, "lesser_sites_passed": 2}, {"top_eV": 2.97, "neighbours_at_the_top_Å": "O 2.14, O 2.14, Si 2.71, Mg 3.18", "next_site_eV": 2.02, "neighbours_there_Å": "O 2.13, O 2.26, O 2.66, Mg 2.90", "guest_moves_Å": 2.7, "film's_largest_move_Å": 1.1, "lesser_sites_passed": 2}], "film's_bonds_changed_at_the_end": {"broken": {"Ca–O": 4, "Mg–O": 4}, "made": {"Mg–O": 4, "Si–O": 2}}, "lasting_change_in_the_film_eV": -1.02}}}, "run_times": ["further relaxations at one charge, in r²SCAN at the searches' cutoff, in our DFT code, 2 runs (111 atoms): 195 to 250 s each on one H100.", "a stretch of the search for hops, in r²SCAN at the searches' cutoff, in our DFT code, 7 runs (111 atoms): 4 to 4,251 s each on one H100.", "searches for saddles and their ends with a learned potential, and not DFT, 4 runs (111 atoms): 656 to 962 s each on one shared H100.", "saddles from proposed paths, in r²SCAN at the searches' cutoff, in our DFT code, 2 runs (111 atoms): 421 to 464 s each on one H100.", "single points in r²SCAN, with the search for lower states, in our DFT code, 8 runs (110 to 111 atoms): 43 to 782 s each on 8 vCPUs (AMD EPYC 9755, Intel Xeon 6975P-C).", "single points in r²SCAN, then r²SCAN+rVV10, then PBEsol, with the search for lower states, in our DFT code, 6 runs (111 atoms): 211 to 353 s each on 8 vCPUs (AMD EPYC 9755).", "single points in HSE06, then DD-PBE0, with the search for lower states, in our DFT code, 6 runs (111 atoms): 30 to 42 s each on one H100.", "relaxations of the film with the guest taken out, in r²SCAN at the searches' cutoff, in our DFT code, 2 runs (110 atoms): 264 to 386 s each on 4 vCPUs (AMD EPYC 9755)."]}